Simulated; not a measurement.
{"formula": "Ba4Nb3O12", "space_group": "P6_3mc", "property": "phonon spectrum", "method": {"name": "harmonic phonons by finite displacements in r²SCAN", "program": "Our DFT code for the forces and phonopy 4.13 for the interpolation, with our own scripts for the force constants and sums", "known_error": "In our tests of r²SCAN, 11 of 136 crystals with a measured structure had an imaginary mode, and in 7 crystals whose lowest mode was at 20i to 73i cm⁻¹, VASP's lay within 9 cm⁻¹ of it."}, "notes": ["The force constants are from frozen waves at 4 distinct wavevectors, on a superlattice that is at least 11 Å across.", "The k-mesh stands for a supercell 38 Å across, and not the 48 or more that we aim at in a metal, to keep within our limits on one calculation's memory and time. The softest waves were calculated again with more k-points.", "The electrons are smeared by 0.15 eV, which weakens any anomaly that comes from the Fermi surface.", "The zone's boundary is listed only where a wave doubles the cell.", "The k-points can move a metal's low modes far: in our tests a denser mesh raised one by half in one metal, and made a large imaginary one real in another.", "The spectrum is that of this magnetic state, and weak moments that the real metal lacks could hide an instability.", "The dispersion's lines are in the reciprocal axes of the conventional cell, and run from Γ up to the wave that doubles the primitive cell. A point with * is interpolated, which is least sure for the lowest branches, and can make a real mode imaginary. Only the lowest and the highest modes are listed, and … stands for the rest.", "A negative frequency is an imaginary one.", "The remaining notes are on the crystal's structure and ground state.", "r²SCAN can give a metal moments that are too large, or that the real one lacks, and can choose the wrong order."], "caution": "Some of these results are doubtful; see the notes after them.", "structure": {"cell": {"a": 5.837, "c": 19.18}, "sites": [["Ba", "2a", 0, 0, 0], ["Ba", "2b", "1/3", "2/3", 0.137], ["Ba", "2b", "1/3", "2/3", 0.362], ["Ba", "2b", "1/3", "2/3", 0.7364], ["Nb", "2a", 0, 0, 0.295], ["Nb", "2b", "1/3", "2/3", 0.5569], ["Nb", "2b", "1/3", "2/3", 0.9284], ["O", "6c", 0.1632, 0.8368, 0.2509], ["O", "6c", 0.1701, 0.8299, 0.8689], ["O", "6c", 0.1765, 0.8235, 0.6073], ["O", "6c", 0.4974, 0.5026, 0.9859]], "relaxed_in": "r²SCAN", "starting_structure": "a calculated one from the Materials Project"}, "values": {"has_imaginary_modes": true, "most_imaginary_frequency_cm-1": -31, "most_imaginary_at": "Γ", "highest_frequency_cm-1": 821, "optical_frequencies_at_gamma_cm-1": [-31, -25, 34, 34, 51, 51, 68, 69, 69, 73, 78, 78, 88, 90, 90, 94, 96, 97, 98, 98, 99, 103, 103, 107, 108, 113, 113, 118, 118, 118, 118, 118, 118, 125, 128, 141, 141, 143, 143, 153, 153, 154, 154, 158, 162, 162, 164, 167, 167, 185, 194, 194, 194, 195, 195, 196, 198, 230, 230, 232, 232, 232, 232, 236, 236, 239, 239, 255, 256, 298, 298, 303, 303, 340, 340, 342, 343, 343, 371, 380, 388, 392, 393, 393, 393, 393, 395, 467, 470, 486, 486, 486, 486, 503, 503, 503, 503, 616, 616, 617, 617, 638, 638, 640, 640, 694, 697, 803, 810, 816, 821], "frequencies_at_zone_boundary_cm-1": {"A": [-28, -28, 21, 21, 21, 21, 41, 41, 61, 61, 61, 61, 84, 84, 84, 84, 85, 85, 93, 93, 98, 98, 101, 101, 101, 101, 108, 108, 115, 115, 115, 115, 118, 118, 118, 118, 127, 127, 142, 142, 142, 142, 154, 154, 154, 154, 159, 159, 164, 164, 164, 164, 191, 191, 194, 194, 194, 194, 197, 197, 232, 232, 232, 232, 232, 232, 237, 237, 237, 237, 256, 256, 301, 301, 301, 301, 342, 342, 342, 342, 355, 355, 386, 386, 393, 393, 393, 393, 394, 394, 469, 469, 486, 486, 486, 486, 503, 503, 503, 503, 616, 616, 616, 616, 639, 639, 639, 639, 695, 695, 806, 806, 819, 819], "M": [52, 54, 59, 62, 65, 66, 68, 68, 72, 73, 78, 80, 82, 83, 87, 88, 93, 93, 98, 98, 100, 100, 103, 103, 104, 104, 109, 111, 115, 116, 121, 123, 130, 135, 141, 142, 145, 151, 151, 152, 155, 159, 159, 162, 162, 162, 185, 185, 188, 190, 198, 200, 201, 203, 210, 211, 214, 218, 231, 232, 234, 243, 244, 247, 260, 263, 281, 281, 282, 285, 305, 308, 311, 318, 321, 322, 330, 331, 333, 339, 343, 350, 350, 350, 358, 365, 376, 378, 421, 422, 433, 436, 473, 473, 476, 477, 503, 503, 511, 512, 623, 623, 628, 630, 640, 641, 683, 687, 708, 710, 790, 790, 800, 800], "L": [53, 53, 61, 61, 67, 67, 67, 67, 72, 72, 79, 79, 83, 83, 88, 88, 93, 93, 98, 98, 101, 101, 103, 103, 104, 104, 112, 112, 114, 114, 123, 123, 131, 131, 143, 143, 148, 148, 152, 152, 158, 158, 159, 159, 162, 162, 185, 185, 189, 189, 200, 200, 201, 201, 210, 210, 216, 216, 232, 232, 239, 239, 245, 245, 262, 262, 281, 281, 283, 283, 306, 306, 314, 314, 321, 321, 332, 332, 337, 337, 344, 344, 350, 350, 362, 362, 378, 378, 422, 422, 435, 435, 473, 473, 476, 476, 503, 503, 512, 512, 623, 623, 629, 629, 640, 640, 685, 685, 709, 709, 790, 790, 800, 800]}, "dispersion_cm-1": {"(ζ, 0, 0)": {"ζ = 0": [-31, -25, 0, 0, 0, 34, 34, 51, 51, 67, 69, 69, 73, 78, 78, 88, 90, 90, 94, 96, 97, 98, 98, "…", 697, 803, 810, 816, 821], "ζ = 1/4*": [38, 45, 46, 47, 52, 56, 60, 62, 67, 68, 74, 75, 80, 81, 84, "…", 704, 799, 804, 807, 810], "ζ = 1/2": [52, 54, 59, 62, 65, 66, 68, 68, 72, 73, 78, 80, 82, 83, 87, 88, "…", 708, 710, 790, 790, 800, 800]}, "(ζ, ζ, 0)": {"ζ = 0": [-31, -25, 0, 0, 0, 34, 34, 51, 51, 67, 69, 69, 73, 78, 78, 88, 90, 90, 94, 96, 97, 98, 98, "…", 697, 803, 810, 816, 821], "ζ = 1/3*": [50, 52, 63, 64, 64, 65, 66, 66, 68, 68, 83, 83, 86, 86, 87, 87, 91, 91, 95, 95, 99, 102, 102, 102, "…", 697, 697, 707, 707, 787, 787, 796, 796], "ζ = 1/2": [52, 54, 59, 62, 65, 66, 68, 68, 72, 73, 78, 80, 82, 83, 87, 88, "…", 708, 710, 790, 790, 800, 800]}, "(0, 0, ζ)": {"ζ = 0": [-31, -25, 0, 0, 0, 34, 34, 51, 51, 67, 69, 69, 73, 78, 78, 88, 90, 90, 94, 96, 97, 98, 98, "…", 697, 803, 810, 816, 821], "ζ = 1/4*": [-30, -26, 11, 11, 21, 29, 29, 55, 55, 57, 66, 66, 80, 80, 80, 87, 88, 88, 94, 95, 97, "…", 696, 804, 808, 818, 821], "ζ = 1/2": [-28, -28, 21, 21, 21, 21, 41, 41, 61, 61, 61, 61, 84, 84, 84, 84, 85, 85, 93, 93, 98, 98, 101, 101, 101, 101, 108, 108, 115, 115, 115, 115, 118, 118, 118, 118, 127, 127, 142, 142, 142, 142, 154, 154, 154, 154, "…", 616, 616, 616, 616, 639, 639, 639, 639, 695, 695, 806, 806, 819, 819]}}, "density_of_states": {"bin_width_cm-1": 50, "percent_of_modes": [2, 18, 15, 12, 10, 6, 8, 6, 3, 4, 4, 0, 5, 2, 2, 2, 2], "percent_imaginary": 0.1}, "mean_frequency_cm-1": null, "zero_point_energy_meV_per_atom": null, "vibrational_entropy_J_per_K_mol_atoms": null, "isochoric_heat_capacity_J_per_K_mol_atoms": null}, "ground_state": {"method": "r²SCAN", "program": "our DFT code", "energy_above_hull_meV_per_atom": 84, "magnetic_order": "ferromagnetic", "kind_of_order_is_decided_in_this_method": false}, "notes_on_the_results": {"notes": ["There are imaginary modes at 2 of the 4 wavevectors that were calculated. The lowest calculated mode is 31i cm⁻¹ at Γ. It has 100% of its kinetic energy on O, and moves the atoms mostly perpendicular to c. O moves furthest. So in r²SCAN the crystal would distort at 0 K, but that functional can invent such a mode in a magnetic metal. In our test it gave a stable ferromagnet (hcp Co) a mode of about 250i cm⁻¹ in two codes, where PBEsol has a real one at 266 cm⁻¹.", "The sums over the modes don't count as values, since they need every mode to be real. With every imaginary mode taken as a real one of the same size, the sums over the zone give a mean frequency of 277 cm⁻¹, a zero-point energy of 51.6 meV per atom, and at 298 K an entropy of 26.8 and a heat capacity of 20.8 J/(K·mol of atoms). The lowest gap in the spectrum runs from 422 to 431 cm⁻¹.", "It's calculated as a metal, without LO–TO splitting, so if the real crystal has a gap, the top of each band of modes may be too low.", "The forces are those of its calculated ferromagnetic order at 0 K.", "The remaining notes are on the crystal's structure and ground state.", "The magnetic order is undecided, since a rougher run with opposed spins, which are slight within the atomic spheres, ended near or below parallel spins and wasn't followed up.", "The ground state's Fermi level lies about 0.2 eV below a gap of about 3.3 eV, with 2 holes between them for every 38 atoms. The crystal's carriers and moments are those of holes in its anions' p bands. A functional without exact exchange spreads such holes too far, and so can a hybrid on the same symmetric structure. A real crystal would probably trap them, on single anions or in bonds between two, and not be a magnetic metal."]}, "run_times": {"this_property": ["Our DFT code, r²SCAN single point, 149 runs (spin-polarised): from 78 s to 9.1 min (both of those: 38 atoms, 256 k-points) on 16 vCPUs, summing to 11 h.", "Our DFT code, r²SCAN single point, 15 runs (76 atoms, 128 k-points, spin-polarised): 6.1 to 10 min each on 32 vCPUs (AMD EPYC), summing to 1.8 h.", "phonopy, phonon spectrum and thermal properties from given force constants (38 atoms): 3 s on 4 vCPUs (AMD EPYC).", "phonopy, phonon density of states from given force constants (38 atoms): 2 s on 4 vCPUs (AMD EPYC).", "phonopy, phonon dispersion from given force constants (38 atoms): 2 s on 4 vCPUs (AMD EPYC).", "Together these used 228 vCPU-hours."]}}